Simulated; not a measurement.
{"formula": "MgMn2O4", "space_group": "I4_1/amd", "property": "effective masses", "method": {"name": "r²SCAN+U without spin–orbit coupling or phonons, as the bare bands' conductivity masses, averaged over each edge's carriers at 300 K", "program": "The DFT code and BoltzTraP2 26.3.1", "known_error": "We have no test on magnets, whose masses depend strongly on the functional and the U."}, "notes": ["A carrier's mass is the harmonic mean over directions.", "The distance to the next band is the least at one k-point, among the states within 0.1 eV of the edge.", "The masses are averaged over magnetic domains.", "The moments are held in their order, which a real crystal may have lost at 300 K. Another order, even of nearly the same energy, can halve or double a heavy mass.", "These masses can depend strongly on the U, and with the same U two codes differed by a quarter in one of our tests. Real carriers in such a crystal may hop as small polarons, which are left out.", "Coordinates of k are in the reciprocal axes of the conventional cell.", "The remaining notes are on the crystal's structure and ground state.", "In our tests on oxides, the gap in r²SCAN with a U missed measured ones by 0.5 eV on average, and was about as often too wide as too narrow.", "r²SCAN+U can choose the wrong magnetic order, or give one to a crystal that really has none."], "caution": "Some of these results are doubtful; see the notes after them.", "structure": {"origin_choice": 2, "cell": {"a": 5.727, "c": 9.333}, "sites": [["Mg", "4a", 0, 0.75, 0.125], ["Mn", "8d", 0, 0, 0.5], ["O", "16h", 0, 0.0242, 0.2538]], "relaxed_in": "r²SCAN+U (U = 1.7 eV on Mn)", "starting_structure": "a measured one from the Crystallography Open Database"}, "values": {"electron_mass_mₑ": 1.2, "electron_masses_by_direction_mₑ": {"in the ab plane": 0.91, "along c": 5.1}, "electron_density_of_states_mass_mₑ": 2.2, "effective_density_of_conduction_states_at_300_K_per_cm3": 8.1e+19, "conduction_bottom_at": "near k = (0.5, 0.5, 0.42)", "distance_to_the_next_conduction_band_of_its_spin_eV": 0.04, "hole_mass_mₑ": 2.5, "hole_masses_by_direction_mₑ": {"in the ab plane": 4.5, "along c": 1.3}, "hole_density_of_states_mass_mₑ": 6.1, "effective_density_of_valence_states_at_300_K_per_cm3": 3.8e+20, "valence_top_at": "near k = (0.33, 0.33, 0.44)", "distance_to_the_next_valence_band_of_its_spin_eV": 0.05}, "ground_state": {"method": "r²SCAN+U", "program": "dft", "energy_above_hull_meV_per_atom": 0, "magnetic_order": "antiferromagnetic"}, "notes_on_the_results": {"notes": ["The valence band comes within 0.02 eV of its top at a point near k = (0.29, 0.29, 0.4) too.", "The gap of these bands, 1.68 eV, is well under HSE06's, 3.14, but HSE06 can overstate the gaps of such compounds, so either may be the nearer.", "The remaining notes are on the crystal's structure and ground state.", "In its magnetic order, a distortion strains the crystal by up to 0.4%, which is averaged out in the structure that is given."]}, "run_times": {"this_property": ["r²SCAN+U single point with band energies, 6 runs (14 atoms, 245 k-points, spin-polarised): from 15 s (bands at 100 k-points) to 37 s (bands at 2 k-points) on 16 vCPUs, summing to 2.4 min.", "BoltzTraP2, band interpolation and Boltzmann transport (14 atoms, 8 bands, 619 irreducible k-points): 11 s on 4 vCPUs (Intel Xeon).", "Together these used 39 vCPU-minutes."]}}